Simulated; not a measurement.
{"formula": "TaNiSi", "space_group": "Pnma", "property": "optical response and colour of a metal", "method": {"name": "r²SCAN", "program": "dft", "known_error": "In our tests on 21 metals, its reflectance near 633 nm missed the measured one by 4 percentage points in the median, but by 19 to 28 in copper, TiN and AuAl₂, and in an earlier test by 38 in VN."}, "notes": ["The spectrum is that of independent particles, without local fields or spin–orbit coupling. The free electrons' damping isn't calculated, but taken as 0.1 eV. The transitions between bands are smeared by 0.1 eV, and their lifetimes, which would smooth peaks and dips, are left out.", "A reflectance is a flat surface's at normal incidence, and the colour is that of its mirror reflection in daylight. They and ε are means over polarisations. The film is free-standing and has that mean ε, and the sunlight is AM1.5G. The sphere is far smaller than the wavelength, and a value for a range is a mean over photon energy.", "The lowest plasmon is taken as the first energy at which ε₁ rises through zero with an ε₂ under 2, or under 5 if that zero is sharp. The strongest peak of energy loss can lie far higher. Over 8 eV ε₁ often grazes zero, so the plasmon can be many eV wide, and another zero could have counted. Its energy hasn't been tested against measurement."], "values": {"unscreened_plasma_energy_of_free_electrons_eV": 2.72, "least_unscreened_plasma_energy_over_polarisations_eV": 2.33, "polarisation_of_plasmon_and_onset": "along a", "lowest_plasmon_eV": 21.34, "interband_onset_eV": null, "reflectance_percent": {"450 nm": 47, "550 nm": 48, "633 nm": 50, "650 nm": 50}, "permittivity_at_633_nm": {"ε1": 7.7, "ε2": 21}, "interband_ε2": {"0.5 eV": 67, "0.75 eV": 35, "1 eV": 22, "1.25 eV": 19, "1.5 eV": 20, "2 eV": 21, "3 eV": 15, "5 eV": 11}, "colour_CIELAB": {"L*": 75, "a*": 1, "b*": 2, "C*": 2}, "sunlight_absorbed_by_an_opaque_piece_percent": 48, "daylight_through_a_10_nm_film_percent": 23, "width_of_hyperbolic_range_eV": 0.0, "absorption_of_a_small_sphere_in_water_um2_per_um3": {"400 to 700 nm": 12, "700 to 1350 nm": 5.0}, "mean_interband_ε2_from_800_to_2500_nm": 29}, "structure": {"cell": {"a": 6.18, "b": 3.668, "c": 7.011}, "sites": [["Ta", "4c", 0.0163, 0.25, 0.1769], ["Ni", "4c", 0.1562, 0.25, 0.5704], ["Si", "4c", 0.2828, 0.25, 0.8856]], "relaxed_in": "r²SCAN", "starting_structure": "a calculated one from the Materials Project"}, "ground_state": {"method": "r²SCAN", "program": "dft", "energy_above_hull_meV_per_atom": 0, "magnetic_order": "none"}, "notes_on_the_results": {"notes": ["The free electrons' plasma energy is 2.72 eV (3.2 along a, 2.3 along b and 2.6 along c). The plasmon is given for light polarised along a, where the crystal conducts best. That polarisation's ε₁ first rises through zero at 0.86 eV, but with an ε₂ of 30 that is too damped to count as a plasmon. The lowest zero that is sharp, or has little loss, is the plasmon at 21.34 eV.", "For light polarised along a, the ε₂ of the transitions between bands is already over 1 at 0.3 eV, the lowest energy that is looked at, so no onset is given. A clear window, in which it stays under 1 just above the plasmon, is looked for only where the plasmon lies under 5 eV.", "At 633 nm, depending on the polarisation, it reflects 47% along a, 48% along b and 55% along c, a contrast of 8 points.", "The absorption of a small sphere of it in water has no strong, clear peak between 0.5 and 5 eV, but rises to 38 μm² per μm³ by 5 eV. The sphere's plasmon needs ε₁ near −3.5 and a small ε₂.", "From 5.56 eV to 8 eV, the highest that is looked at, ε₁ is negative for one polarisation and positive for another, and that is the widest of several such stretches. But to count as hyperbolic it has to be larger in size than ε₂ in both, and no such range is 0.05 eV wide. Within that stretch it comes nearest at 5.76 eV, where ε is −2.0 + 10i along a, 4.9 + 13i along b and −0.20 + 9.9i along c."]}, "run_times": {"this_property": ["r²SCAN single point with independent-particle optics (12 atoms, 360 k-points, 180-point k-mesh for the optics, 163 bands, k·p interpolation between the k-points): 2.2 min on 4 vCPUs (AMD EPYC)."]}}